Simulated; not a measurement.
{"formula": "Sr3SbSe4", "space_group": "I4/mmm", "property": "electric field gradients and quadrupole couplings", "method": {"name": "r²SCAN+rVV10", "program": "dft", "known_error": "In our tests on 74 crystals, 83 quadrupole couplings of various elements lay typically 10% from the measured ones, and within 25% four times in five, though small ones can be far off."}, "notes": ["The gradients are for atoms at rest. Vzz is the tensor's principal value of largest size. A coupling is the size of eQVzz/h, for the isotope's tabulated quadrupole moment Q (Stone, IAEA, INDC(NDS)-0833, 2021). A site's number counts its element's sites in the structure's order.", "Spin–orbit coupling is left out, which can move the gradients at and beside Sb. In our tests it moved some heavy elements' by next to nothing, and Bi's in Bi₂Se₃ by over half."], "values": {"sites": {"Sr1": {"Vzz_1e21_V_per_m2": 2.37, "asymmetry": 0.0, "isotope": "87Sr", "quadrupole_coupling_size_MHz": 17.5, "highest_NQR_line_MHz": 2.92}, "Sr2": {"Vzz_1e21_V_per_m2": -1.5, "asymmetry": 0.0, "isotope": "87Sr", "quadrupole_coupling_size_MHz": 11.1, "highest_NQR_line_MHz": 1.85}, "Sb": {"Vzz_1e21_V_per_m2": 40.4, "asymmetry": 0.0, "Vzz_axis": "along c (towards a neighbouring Se)", "isotope": "121Sb", "quadrupole_coupling_size_MHz": 531, "highest_NQR_line_MHz": 159}, "Se1": {"Vzz_1e21_V_per_m2": 26.2, "asymmetry": 0.05}, "Se2": {"Vzz_1e21_V_per_m2": 14.0, "asymmetry": 0.0}}}, "structure": {"cell": {"a": 6.218, "c": 12.221}, "sites": [["Sr", "2a", 0, 0, 0], ["Sr", "4d", 0, 0.5, 0.25], ["Sb", "2b", 0, 0, 0.5], ["Se", "4c", 0, 0.5, 0], ["Se", "4e", 0, 0, 0.2573]], "relaxed_in": "r²SCAN+rVV10", "starting_structure": "a calculated one from the Alexandria database"}, "ground_state": {"method": "r²SCAN+rVV10", "program": "dft", "energy_above_hull_meV_per_atom": 102, "magnetic_order": "none"}, "notes_on_the_results": {"notes": ["By Löwdin's projections, Sb's p orbital along the axis of Vzz holds 0.66 electrons, and the two across it 1.02 each on average. These counts move charge from anions to cations, so they compare only between sites with like neighbours, and to about 0.03 electron. In our tests such counts followed large changes of a gradient, but not always those of about 10%.", "At Sr1, Sr2, Se1 and Se2, a coarser mesh of k-points may change the gradient by up to a quarter, or by 0.04 × 10²¹ V/m² where it is small."]}, "run_times": {"this_property": ["r²SCAN+rVV10 single point with electric field gradients, 2 runs (8 atoms): 19 s (800 k-points) and 21 s (2,025 k-points) on 16 vCPUs (Intel Xeon).", "r²SCAN+rVV10 single point (8 atoms, 392 k-points): 48 s on 4 vCPUs (Intel Xeon).", "Together these used 14 vCPU-minutes."]}}